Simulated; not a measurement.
{"property": "binding energies and charge levels of a defect pair", "host": "zinc-blende InP", "formula": "InP", "space_group": "F-43m", "defect": "Be on a site of In next to C on a site of P", "symbol": "Be_In–C_P", "method": "The defects' values and the gaps are calculated by DFT, and not measured. The main ones are the hybrid HSE06's, with r²SCAN's beside them where those were obtained. The program is the DFT code, a plane-wave PAW code, at 420 eV, with one mean-value k-point in each supercell. In every functional the cell is held at r²SCAN's lattice, and the host's sites and the distances between them are r²SCAN's. At each charge r²SCAN relaxed many starts in the small cell (sites, bonds made or broken, spins and random moves), and the best of those in the main cell. HSE06 then relaxed the best few at the charges that might be stable, with further starts where a carrier might settle on one atom. In the main cell the lowest states' energies add r²SCAN's change from that k-point to a 2×2×2 mesh. Charged cells have Kumagai and Oba's correction (Phys. Rev. B 89, 195205), by our own code, with the static permittivity. Band edges are the perfect crystal's in the same functional, a hybrid's from a coarse mesh plus r²SCAN's change to a fine one, and they aren't shifted to the measured gap. As a check of the size, r²SCAN's lowest structures were relaxed again in the large cell. There is no spin–orbit coupling, dispersion term or vibrational energy. Each run's spin is collinear and fixed. Open shells with no net spin were tried only on dangling bonds in a covalent crystal, or where some moments had turned over by themselves. Holes on separate anions were mostly tried only with parallel spins, so their net spin is undecided.", "known_error": "Against 60 measured levels of pairs, most of them in Si and none a deep one in an oxide, this method's HSE06 missed by 0.09 eV on average and by at most 0.42, so close levels or spins may be in the wrong order, and 14 of the 60 came out metastable or at or beyond a band's edge. Against 18 measured binding energies HSE06 missed by 0.21 eV on average and by at most 0.74, nearly always binding too strongly. Other functionals' values weren't checked against measurements. Levels in wide-gap oxides and nitrides are probably less sure, since they move with the share of exact exchange. The large cell moved about 95% of r²SCAN's levels and bindings by 0.09 eV or less, though it tends to move a layered host's further. Searching 61 defects again, with three times the random moves, found a lower state in HSE06 for 5 of them, by 0.2 to 0.5 eV, and at 7 of 183 stable charges.", "definitions": "The two parts are nearest neighbours of their kinds of site, except where an atom has left its site and joins them, and an interstitial lies beside its partner or on an atom beside it. A binding energy is the separate parts' energy less the pair's, so it's positive where they attract. At a fixed charge the parts share it in the cheapest way that their counted states allow, which may leave a hole (h⁺) or an electron (e⁻) to the crystal. At a given Fermi level each has its own stable charge, and electrons come and go at that level. A neutral defect is the lowest of its neutral state and its charged ones with their carriers given to the crystal, at the band's edge or self-trapped. Each charge has the lowest sites, shape and spin that were found for it, so a level may join states on unlike sites. Levels are thermodynamic. Stable charges, structures and unlabelled values are HSE06's. A level at or just beyond an edge is of a localised state, and may lie inside the real gap, above all where HSE06's is too narrow. Another functional's values are for the same charges, from its own valence band, and may lie outside its own gap. They're left out where no such state was obtained in it, or its lowest isn't counted. A state isn't counted if a carrier has over 30% of its weight spread on the far half of the atoms, so shallow, hydrogen-like levels are missing, and such a donor or acceptor shows as charged across the gap. Nor is one in which the host breaks down at an extreme charge, by joining its anions with more holes than the parts bring or by further atoms leaving their sites, though most that have a milder charge's shape do count, as do most pairs with v_O at +2. Such states weren't searched in full. A state's energy is its cell's less the perfect cell's, with its electrons exchanged at the valence band's top and no reservoir for its atoms. Its nearest atoms are in Å from its middle. An atom's moment is the spin in its share of the cell, which can be a neighbour's dangling bond's. A small v is a vacancy.", "notes_with_values_in_HSE06_unless_they_name_another_method": ["Some of these results are doubtful; see the notes after them."], "band_gap_eV": {"HSE06": 1.35, "r2SCAN": 1.03}, "binding_energies": {"at_fixed_charge": [{"reaction": "Be_In(-1) + C_P(-1) + 5 h⁺ → Be_In–C_P(+3)", "binding_eV": {"HSE06": 0.84}}, {"reaction": "Be_In(-1) + C_P(-1) + h⁺ → Be_In–C_P(-1)", "binding_eV": {"HSE06": -0.2}}, {"reaction": "Be_In(-1) + C_P(-1) → Be_In–C_P(-2)", "binding_eV": {"HSE06": -0.63, "r2SCAN": -0.59, "r2SCAN_in_the_large_cell": -0.58}}], "by_fermi_level_in_HSE06": [{"fermi_level": "the valence band's top", "reaction": "Be_In(-1) + C_P(-1) → Be_In–C_P(+3) + 5 e⁻", "binding_eV": {"HSE06": 0.84}}, {"fermi_level": "mid-gap", "reaction": "Be_In(-1) + C_P(-1) → Be_In–C_P(-2)", "binding_eV": {"HSE06": -0.63}}, {"fermi_level": "the conduction band's bottom", "reaction": "Be_In(-1) + C_P(-1) → Be_In–C_P(-2)", "binding_eV": {"HSE06": -0.63}}], "between_neutral_defects_in_HSE06": {"binding_eV": {"HSE06": -0.17}, "with_their_carriers_in_the_crystal": ["Be_In(-1)", "C_P(-1)"]}, "further_apart_in_r2SCAN": {"charge": -2, "about": "Some pairings beyond nearest neighbours, on the nearest pair's kinds of site, each relaxed once at its spin, with no search. A negative energy means that it's bound more strongly.", "pairings": [{"sites_apart_Å": 4.9, "energy_above_the_nearest_pair_eV": {"r2SCAN": -0.35}}]}}, "stable_charges_in_HSE06": [3, -1, -2], "charge_transition_levels": [{"transition": "(+3/-1)", "above_valence_band_eV": {"HSE06": 0.26, "r2SCAN": -0.04, "r2SCAN_in_the_large_cell": -0.04}, "below_conduction_band_in_HSE06_eV": 1.09}, {"transition": "(-1/-2)", "above_valence_band_eV": {"HSE06": 0.43, "r2SCAN": 0.15, "r2SCAN_in_the_large_cell": 0.13}, "below_conduction_band_in_HSE06_eV": 0.93}], "levels_of_metastable_charges_between": [{"transition": "(+3/+2)", "above_valence_band_eV": {"HSE06": 0.35, "r2SCAN": 0.03}, "below_conduction_band_in_HSE06_eV": 1.0}, {"transition": "(+2/+1)", "above_valence_band_eV": {"HSE06": 0.31, "r2SCAN": -0.02}, "below_conduction_band_in_HSE06_eV": 1.04}, {"transition": "(+1/0)", "above_valence_band_eV": {"HSE06": 0.35}, "below_conduction_band_in_HSE06_eV": 1.0}, {"transition": "(0/-1)", "above_valence_band_eV": {"HSE06": 0.03}, "below_conduction_band_in_HSE06_eV": 1.32}], "parts_alone": {"Be_In": {"stable_charges_in_HSE06": [-1], "charge_transition_levels": []}, "C_P": {"stable_charges_in_HSE06": [-1], "charge_transition_levels": []}}, "states": [{"method": "HSE06, with r²SCAN's change to the finer mesh in its energy", "charge": 4, "stable_for_fermi_levels_eV": null, "net_spin_μB": 0, "structure": "One Be lies between the sites, with 1 C at 1.66 Å and 2 P at 2.00 to 2.16 Å. One C lies between the sites, with 1 Be at 1.66 Å and 2 P at 1.73 Å. A 4-fold site of In is empty, 1.03 Å from the Be and 1.24 Å from the C. A 4-fold site of P is empty, 3.36 Å from the Be and 3.51 Å from the C. The two empty sites are 2.56 Å apart. Those two atoms are 1.66 Å apart. Of the host's other atoms, these have drawn apart: In–P from 2.56 to 3.68 Å.", "energy_eV": {"HSE06": 6018.917}, "of_which_Kumagai_Oba_correction_eV": 1.042}, {"method": "HSE06, with r²SCAN's change to the finer mesh in its energy", "charge": 3, "stable_for_fermi_levels_eV": [0.0, 0.26], "net_spin_μB": 1, "structure": "One C lies 0.89 Å from a 4-fold site of In, with 1 Be at 1.62 Å and 2 P at 1.80 Å. One Be lies between the sites, with 1 C at 1.62 Å and 1 P at 1.97 Å. A 4-fold site of P is empty, 3.18 Å from the C and 3.17 Å from the Be. Those two atoms are 1.62 Å apart. Its largest moments, in μB, are 0.46 on C.", "energy_eV": {"HSE06": 6018.681}, "of_which_Kumagai_Oba_correction_eV": 0.55, "nearest_atoms": ["C 1.24 -0.29 0.30", "Be -0.12 -0.92 0.92", "P 1.94 -1.39 -0.95", "P 1.94 0.95 1.39", "P -1.42 -1.96 1.96", "In -2.95 3.00 0.58", "In -2.95 -0.58 -3.00", "In 0.71 3.02 -3.02", "In 0.34 -3.30 3.30"], "next_state_found": {"method": "HSE06, with r²SCAN's change to the finer mesh in its energy", "higher_by_eV": {"HSE06": 0.3}, "net_spin_μB": 1, "structure": "One Be lies 0.65 Å from a 4-fold site of In, with 1 C at 1.65 Å and 2 P at 2.13 Å. One C lies between the sites, with 1 Be at 1.65 Å and 1 P at 1.65 Å. A 4-fold site of P is empty, 3.07 Å from the Be and 3.17 Å from the C. Those two atoms are 1.65 Å apart. Its largest moments, in μB, are 0.59 on C."}}, {"method": "HSE06, with r²SCAN's change to the finer mesh in its energy", "charge": 2, "stable_for_fermi_levels_eV": null, "net_spin_μB": 0, "structure": "One Be lies 0.93 Å from a 4-fold site of In, with 1 C at 1.59 Å and 1 P at 1.99 Å. One C lies 0.78 Å from a 4-fold site of In, with 1 Be at 1.59 Å and 2 P at 1.80 Å. A 4-fold site of P is empty, 2.97 Å from the Be and 2.96 Å from the C. Those two atoms are 1.59 Å apart.", "energy_eV": {"HSE06": 6019.03}, "of_which_Kumagai_Oba_correction_eV": 0.192}, {"method": "HSE06, with r²SCAN's change to the finer mesh in its energy", "charge": 1, "stable_for_fermi_levels_eV": null, "net_spin_μB": 1, "structure": "One C lies 0.89 Å from a 4-fold site of In, with 1 Be at 1.63 Å and 2 P at 1.80 Å. One Be lies 0.98 Å from a 4-fold site of In, with 1 C at 1.63 Å and 1 P at 1.97 Å. A 4-fold site of P is empty, 3.18 Å from the C and 3.06 Å from the Be. Those two atoms are 1.63 Å apart. Of the host's other atoms, these have drawn together: In–In from 4.18 to 3.19 Å. Its largest moments, in μB, are 0.48 on C.", "energy_eV": {"HSE06": 6019.337}, "of_which_Kumagai_Oba_correction_eV": 0.016}, {"method": "HSE06, with r²SCAN's change to the finer mesh in its energy", "charge": 0, "stable_for_fermi_levels_eV": null, "net_spin_μB": 0, "structure": "One Be lies 0.63 Å from a 4-fold site of In, with 3 P at 2.16 Å. One C lies 0.60 Å from a 4-fold site of P, with 3 In at 2.23 Å. Those two atoms are 3.78 Å apart.", "energy_eV": {"HSE06": 6019.688}, "of_which_Kumagai_Oba_correction_eV": 0}, {"method": "HSE06, with r²SCAN's change to the finer mesh in its energy", "charge": -1, "stable_for_fermi_levels_eV": [0.26, 0.43], "net_spin_μB": 1, "structure": "One Be lies 0.57 Å from a 4-fold site of In, with 3 P at 2.17 Å. One C lies 0.46 Å from a 4-fold site of P, with 3 In at 2.18 Å. Those two atoms are 3.59 Å apart. Its largest moments, in μB, are 0.85 on C.", "energy_eV": {"HSE06": 6019.717}, "of_which_Kumagai_Oba_correction_eV": 0.159, "nearest_atoms": ["Be 1.04 1.04 -1.04", "C -1.04 -1.04 1.04", "P 2.05 2.06 0.59", "P 2.05 -0.59 -2.06", "P -0.59 2.05 -2.05", "In -2.12 -2.12 -0.51", "In -2.12 0.51 2.12", "In 0.51 -2.12 2.12"]}, {"method": "HSE06, with r²SCAN's change to the finer mesh in its energy", "charge": -2, "stable_for_fermi_levels_eV": [0.43, 1.35], "net_spin_μB": 0, "structure": "One Be lies 0.45 Å from a 4-fold site of In, with 1 C at 1.82 Å and 3 P at 2.39 Å. One C lies on a 4-fold site of P, with 1 Be at 1.82 Å and 3 In at 2.23 Å. Those two atoms are 1.82 Å apart.", "energy_eV": {"HSE06": 6020.142}, "of_which_Kumagai_Oba_correction_eV": 0.49, "nearest_atoms": ["Be 0.53 0.52 -0.53", "C -0.53 -0.52 0.53", "In -1.88 -1.88 -0.62", "In -1.87 0.62 1.88", "In 0.62 -1.87 1.88", "P 2.04 -0.54 -2.04", "P -0.54 2.04 -2.03", "P 2.04 2.04 0.55"]}], "search": {"charges_tried": [-4, -3, -2, -1, 0, 1, 2, 3, 4, 5, 6], "r2SCAN_relaxations_in_the_small_cell": 661, "r2SCAN_relaxations_in_the_main_cell": 87, "HSE06_relaxations": 31}, "host_crystal": {"lattice": "relaxed in r²SCAN", "primitive_cell_Å": ["2.9536 -2.9536 0.0000", "-2.9536 0.0000 -2.9536", "2.9536 2.9536 0.0000"], "atoms_Å": ["In 0.0000 0.0000 0.0000", "P 1.4768 -1.4768 -1.4768"], "static_permittivity_in_r2SCAN_xx_yy_zz": [12.7, 12.7, 12.7], "supercells": {"small": {"atoms": 64, "nearest_image_Å": 11.8}, "main": {"atoms": 216, "nearest_image_Å": 17.7, "matrix": [[-3, -6, -3], [-3, 0, 3], [-3, 0, -3]], "k_point": [0.23, -0.23, -0.25]}, "large": {"atoms": 512, "nearest_image_Å": 23.6}}}, "notes_on_the_results": {"notes_with_values_in_HSE06_unless_they_name_another_method": ["Be_In–C_P(+3) has rearranged so that the C lies 0.89 Å from a site of In, so its binding and levels aren't those of a plain pair on nearest sites."]}, "run_times": ["search of many r²SCAN relaxations, four at a time, in the small cell, 15 runs (64 atoms): 992 to 3,129 s each on 16 vCPUs (AMD EPYC).", "r²SCAN relaxation, in the main cell, 89 runs: 4 to 19 s each on one H100.", "HSE06 band edges, in the primitive cell (2 atoms): 10 s on 32 vCPUs (AMD EPYC).", "r²SCAN band edges, in the primitive cell, 2 runs (2 atoms): 5 to 24 s each on 32 vCPUs (AMD EPYC).", "HSE06 relaxation, in the main cell, 32 runs: 12 to 48 s each on one H100.", "r²SCAN single point, in the main cell on 2×2×2 k-points, 46 runs: 8 to 16 s each on one H100.", "r²SCAN single point, in the main cell, 16 runs: 4 to 7 s each on one H100.", "r²SCAN relaxation, in the large cell, 4 runs: 12 to 38 s each on one H100."]}